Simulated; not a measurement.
{"formula": "Na2UGeTe4", "space_group": "P2/m", "property": "effective masses", "method": {"name": "r²SCAN+rVV10 without spin–orbit coupling or phonons, as the bare bands' conductivity masses, averaged over each edge's carriers at 300 K", "program": "The DFT code and BoltzTraP2 26.3.1"}, "notes": ["A carrier's mass is the harmonic mean over directions.", "The distance to the next band is the least at one k-point, among the states within 0.1 eV of the edge.", "A density-of-states mass is that of one band with both spins which would hold as many carriers.", "The moments are held in their order, which a real crystal may have lost at 300 K. Another order, even of nearly the same energy, can halve or double a heavy mass.", "In reality an actinide's 5f bands are much changed by spin–orbit coupling and by correlation, which are left out, so the figures for any edge that is made of them are only a rough guide.", "Coordinates of k are in the reciprocal axes of the conventional cell.", "The remaining notes are on the crystal's structure and ground state.", "A partly filled 5f shell has several states in r²SCAN, and a calculation can end in one that is up to 0.1 eV per atom above the lowest, with another gap and another ranking of the magnetic orders.", "The ground state's moments on uranium are the spins alone, without the orbital moments that spin–orbit coupling brings. The real moments on uranium, and their order, may be quite different, or they may vanish.", "Spin–orbit coupling, which is left out, splits the 5f bands of uranium, and may change the band gap markedly.", "r²SCAN+rVV10 can choose the wrong magnetic order, or give one to a crystal that really has none."], "caution": "Some of these results are doubtful; see the notes after them.", "values": {"electron_mass_mₑ": 4.8, "electron_masses_by_direction_mₑ": {"along b": 2.4, "at 3° from [10−1]": 7.8, "at 4° from [101]": 14}, "electron_density_of_states_mass_mₑ": 4.0, "effective_density_of_conduction_states_at_300_K_per_cm3": 2e+20, "conduction_bottom_at": "zone-boundary point k = (0, 0.5, 0)", "distance_to_the_next_conduction_band_of_its_spin_eV": 0.21, "distance_to_the_conduction_bottom_of_the_other_spin_eV": 0.95, "hole_mass_mₑ": 0.96, "hole_masses_by_direction_mₑ": {"along b": 0.33, "along a": 11, "normal to the ab plane": 22}, "hole_density_of_states_mass_mₑ": 2.4, "effective_density_of_valence_states_at_300_K_per_cm3": 9.5e+19, "valence_top_at": "near k = (0.11, 0, 0.17)", "distance_to_the_next_valence_band_of_its_spin_eV": 0.36, "distance_to_the_valence_top_of_the_other_spin_eV": 0.26}, "structure": {"cell": {"a": 7.631, "b": 4.417, "c": 7.684, "beta": 108.86}, "sites": [["Na", "1a", 0, 0, 0], ["Na", "1e", 0.5, 0.5, 0], ["U", "1f", 0, 0.5, 0.5], ["Ge", "1g", 0.5, 0, 0.5], ["Te", "2m", 0.2499, 0, 0.7328], ["Te", "2n", 0.2586, 0.5, 0.275]], "relaxed_in": "r²SCAN+rVV10", "starting_structure": "a calculated one from the Alexandria database"}, "ground_state": {"method": "r²SCAN+rVV10", "program": "dft", "energy_above_hull_meV_per_atom": 37, "magnetic_order": "ferromagnetic"}, "notes_on_the_results": {"notes": ["HSE06 puts the valence top at zone-boundary point k = (0, 0.5, 0), so the holes' masses may differ from these.", "The gap of these bands, 0.37 eV, is well under HSE06's, 1.18, so their edges may be other states than the real ones, or have other shapes.", "The remaining notes are on the crystal's structure and ground state.", "In r²SCAN+rVV10, a gap as narrow as this crystal's is often half the real one, or less."], "on_the_method": {"known_error": "We have no test on magnets or on bands as narrow as its electrons', whose masses depend strongly on the functional, and whose real carriers often hop as small polarons."}}, "run_times": {"this_property": ["r²SCAN+rVV10 single point with band energies, 6 runs (8 atoms, 144 k-points, spin-polarised): from 43 s (bands at 320 k-points) to 1.7 min (bands at 72 k-points) on 16 vCPUs, summing to 6.9 min.", "BoltzTraP2, band interpolation and Boltzmann transport (8 atoms, 6 bands, 591 irreducible k-points): 33 s on 4 vCPUs (AMD EPYC).", "Together these used 1.9 vCPU-hours."]}}